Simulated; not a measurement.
{"property": "binding energies and charge levels of a defect pair", "host": "monoclinic HfO₂", "formula": "HfO2", "space_group": "P2_1/c", "defect": "Ti on a site of Hf next to a vacancy of O", "symbol": "Ti_Hf–v_O", "method": "The defects' values and the gaps are calculated by DFT, and not measured. The main ones are the hybrid HSE06's, with PBE0's and r²SCAN's beside them where those were obtained. The program is the DFT code, a plane-wave PAW code, at 420 eV, with one mean-value k-point in each supercell. In every functional the cell is held at r²SCAN's lattice, and the host's sites and the distances between them are r²SCAN's. At each charge r²SCAN relaxed many starts in the small cell (sites, bonds made or broken, spins and random moves), and the best of those in the main cell. HSE06 then relaxed the best few at the charges that might be stable, with further starts where a carrier might settle on one atom. PBE0, whose gap is wider, relaxed HSE06's lowest states again. Charged cells have Kumagai and Oba's correction (Phys. Rev. B 89, 195205), by our own code, with the static permittivity. Band edges are the perfect crystal's in the same functional, a hybrid's from a coarse mesh plus r²SCAN's change to a fine one, and they aren't shifted to the measured gap. As a check of the size, r²SCAN's lowest structures were relaxed again in the large cell. There is no spin–orbit coupling, dispersion term or vibrational energy. Each run's spin is collinear and fixed. Open shells with no net spin were tried only on dangling bonds in a covalent crystal, or where some moments had turned over by themselves. Holes on separate anions were mostly tried only with parallel spins, so their net spin is undecided.", "known_error": "Against 60 measured levels of pairs, most of them in Si and none a deep one in an oxide, this method's HSE06 missed by 0.09 eV on average and by at most 0.42, so close levels or spins may be in the wrong order, and 14 of the 60 came out metastable or at or beyond a band's edge. Against 18 measured binding energies HSE06 missed by 0.21 eV on average and by at most 0.74, nearly always binding too strongly. Other functionals' values weren't checked against measurements. Levels in wide-gap oxides and nitrides are probably less sure, since they move with the share of exact exchange. The large cell moved about 95% of r²SCAN's levels and bindings by 0.09 eV or less, though it tends to move a layered host's further. Searching 61 defects again, with three times the random moves, found a lower state in HSE06 for 5 of them, by 0.2 to 0.5 eV, and at 7 of 183 stable charges.", "definitions": "The two parts are nearest neighbours of their kinds of site, and an interstitial lies beside its partner or on an atom beside it. A binding energy is the separate parts' energy less the pair's, so it's positive where they attract. At a fixed charge the parts share it in the cheapest way that their counted states allow, which may leave a hole (h⁺) or an electron (e⁻) to the crystal. At a given Fermi level each has its own stable charge, and electrons come and go at that level. A neutral defect is the lowest of its neutral state and its charged ones with their carriers given to the crystal, at the band's edge or self-trapped. Each charge has the lowest sites, shape and spin that were found for it, so a level may join states on unlike sites. Levels are thermodynamic. Stable charges, structures and unlabelled values are HSE06's. A level at or just beyond an edge is of a localised state, and may lie inside the real gap, above all where HSE06's is too narrow. Another functional's values are for the same charges, from its own valence band, and may lie outside its own gap. They're left out where no such state was obtained in it, or its lowest isn't counted. A state isn't counted if a carrier has over 30% of its weight spread on the far half of the atoms, so shallow, hydrogen-like levels are missing, and such a donor or acceptor shows as charged across the gap. Nor is one in which the host breaks down at an extreme charge, by joining its anions with more holes than the parts bring or by further atoms leaving their sites, though most that have a milder charge's shape do count, as do most pairs with v_O at +2. Such states weren't searched in full. A state's energy is its cell's less the perfect cell's, with its electrons exchanged at the valence band's top and no reservoir for its atoms. Its nearest atoms are in Å from its middle. An atom's moment is the spin in its share of the cell, which can be a neighbour's dangling bond's. A small v is a vacancy.", "notes_with_values_in_HSE06_unless_they_name_another_method": ["Some of these results are doubtful; see the notes after them."], "band_gap_eV": {"HSE06": 5.69, "PBE0": 6.45, "r2SCAN": 4.59}, "binding_energies": {"at_fixed_charge": [{"reaction": "Ti_Hf(0) + v_O(+2) → Ti_Hf–v_O(+2)", "binding_eV": {"HSE06": 0.51, "PBE0": 0.51, "r2SCAN": 0.48, "r2SCAN_in_the_large_cell": 0.48}}, {"reaction": "Ti_Hf(0) + v_O(+1) → Ti_Hf–v_O(+1)", "binding_eV": {"HSE06": 1.06, "PBE0": 1.06, "r2SCAN": 0.78, "r2SCAN_in_the_large_cell": 0.78}}, {"reaction": "Ti_Hf(-1) + v_O(+1) → Ti_Hf–v_O(0)", "binding_eV": {"HSE06": 0.63, "PBE0": 0.63, "r2SCAN": 0.73, "r2SCAN_in_the_large_cell": 0.73}}, {"reaction": "Ti_Hf(-1) + v_O(0) → Ti_Hf–v_O(-1)", "binding_eV": {"HSE06": 0.17, "PBE0": 0.17, "r2SCAN": 0.29, "r2SCAN_in_the_large_cell": 0.29}}, {"reaction": "Ti_Hf(-2) + v_O(0) → Ti_Hf–v_O(-2)", "binding_eV": {"HSE06": 0.28, "PBE0": 0.28, "r2SCAN": 0.36, "r2SCAN_in_the_large_cell": 0.35}}], "by_fermi_level_in_HSE06": [{"fermi_level": "the host's own trapped hole's", "reaction": "Ti_Hf(+1) + v_O(+2) + e⁻ → Ti_Hf–v_O(+2)", "binding_eV": {"HSE06": 0.31}}, {"fermi_level": "mid-gap", "reaction": "Ti_Hf(0) + v_O(+2) → Ti_Hf–v_O(+2)", "binding_eV": {"HSE06": 0.51}}, {"fermi_level": "the conduction band's bottom", "reaction": "Ti_Hf(-2) + v_O(-2) → Ti_Hf–v_O(-2) + 2 e⁻", "binding_eV": {"HSE06": -0.14}}], "between_neutral_defects_in_HSE06": {"binding_eV": {"HSE06": 0.91}, "with_their_carriers_in_the_crystal": []}, "further_apart_in_r2SCAN": {"charge": 2, "about": "Some pairings beyond nearest neighbours, on the nearest pair's kinds of site, each relaxed once at its spin, with no search. A negative energy means that it's bound more strongly.", "pairings": [{"sites_apart_Å": 3.57, "energy_above_the_nearest_pair_eV": {"r2SCAN": 0.43}}, {"sites_apart_Å": 3.73, "energy_above_the_nearest_pair_eV": {"r2SCAN": 0.5}}, {"sites_apart_Å": 3.92, "energy_above_the_nearest_pair_eV": {"r2SCAN": 0.51}}, {"sites_apart_Å": 4.28, "energy_above_the_nearest_pair_eV": {"r2SCAN": 0.37}}, {"sites_apart_Å": 4.52, "energy_above_the_nearest_pair_eV": {"r2SCAN": 0.43}}, {"sites_apart_Å": 4.77, "energy_above_the_nearest_pair_eV": {"r2SCAN": 0.47}}, {"sites_apart_Å": 4.87, "energy_above_the_nearest_pair_eV": {"r2SCAN": 0.38}}, {"sites_apart_Å": 4.98, "energy_above_the_nearest_pair_eV": {"r2SCAN": 0.43}}]}}, "stable_charges_in_HSE06": [2, 1, 0, -1, -2], "charge_transition_levels": [{"transition": "(+2/+1)", "above_valence_band_eV": {"HSE06": 3.08, "PBE0": 3.46, "r2SCAN": 2.55, "r2SCAN_in_the_large_cell": 2.55}, "below_conduction_band_in_HSE06_eV": 2.61}, {"transition": "(+1/0)", "above_valence_band_eV": {"HSE06": 4.17, "PBE0": 4.55, "r2SCAN": 3.39, "r2SCAN_in_the_large_cell": 3.38}, "below_conduction_band_in_HSE06_eV": 1.52}, {"transition": "(0/-1)", "above_valence_band_eV": {"HSE06": 4.48, "PBE0": 4.86, "r2SCAN": 3.74, "r2SCAN_in_the_large_cell": 3.74}, "below_conduction_band_in_HSE06_eV": 1.21}, {"transition": "(-1/-2)", "above_valence_band_eV": {"HSE06": 5.2, "PBE0": 5.6, "r2SCAN": 4.38, "r2SCAN_in_the_large_cell": 4.39}, "below_conduction_band_in_HSE06_eV": 0.49}], "parts_alone": {"Ti_Hf": {"stable_charges_in_HSE06": [1, 0, -1, -2], "charge_transition_levels": [{"transition": "(+1/0)", "above_valence_band_eV": {"HSE06": 0.31, "PBE0": 0.69}, "below_conduction_band_in_HSE06_eV": 5.38}, {"transition": "(0/-1)", "above_valence_band_eV": {"HSE06": 3.74, "PBE0": 4.12, "r2SCAN": 3.33, "r2SCAN_in_the_large_cell": 3.33}, "below_conduction_band_in_HSE06_eV": 1.95}, {"transition": "(-1/-2)", "above_valence_band_eV": {"HSE06": 5.31, "PBE0": 5.71, "r2SCAN": 4.45, "r2SCAN_in_the_large_cell": 4.45}, "below_conduction_band_in_HSE06_eV": 0.38}]}, "v_O": {"stable_charges_in_HSE06": [2, 1, 0, -1, -2], "charge_transition_levels": [{"transition": "(+2/+1)", "above_valence_band_eV": {"HSE06": 3.63, "PBE0": 4.01, "r2SCAN": 2.85, "r2SCAN_in_the_large_cell": 2.85}, "below_conduction_band_in_HSE06_eV": 2.05}, {"transition": "(+1/0)", "above_valence_band_eV": {"HSE06": 4.02, "PBE0": 4.4, "r2SCAN": 3.3, "r2SCAN_in_the_large_cell": 3.3}, "below_conduction_band_in_HSE06_eV": 1.67}, {"transition": "(0/-1)", "above_valence_band_eV": {"HSE06": 5.32, "PBE0": 5.72, "r2SCAN": 4.47, "r2SCAN_in_the_large_cell": 4.47}, "below_conduction_band_in_HSE06_eV": 0.37}, {"transition": "(-1/-2)", "above_valence_band_eV": {"HSE06": 5.64, "PBE0": 6.05, "r2SCAN": 4.76, "r2SCAN_in_the_large_cell": 4.76}, "below_conduction_band_in_HSE06_eV": 0.05}]}}, "states": [{"method": "HSE06", "charge": 2, "stable_for_fermi_levels_eV": [0.0, 3.08], "net_spin_μB": 0, "structure": "One Ti lies 0.31 Å from a 7-fold site of Hf, with 6 O at 1.88 to 2.25 Å. A 3-fold site of O is empty, 2.36 Å from the Ti.", "energy_eV": {"HSE06": 13787.384}, "of_which_Kumagai_Oba_correction_eV": -0.022, "nearest_atoms": ["Ti -0.99 0.63 -0.17", "O 0.38 1.74 -0.83", "O -2.30 1.57 0.80", "O -1.36 -0.87 -1.42", "O -0.01 0.99 1.56", "O -1.93 1.54 -1.72", "O 2.92 -1.06 0.97", "O -1.80 -1.05 1.08", "Hf 2.28 -2.31 -0.64", "Hf 1.72 0.12 2.19", "O 1.36 -1.35 -2.24", "O 0.43 -3.10 -0.72", "O 0.56 -1.45 2.74", "O 2.76 1.56 0.89"], "next_state_found": {"method": "HSE06", "higher_by_eV": {"HSE06": 0.06}, "net_spin_μB": 0, "structure": "One Ti lies on a 7-fold site of Hf, with 6 O at 1.86 to 2.29 Å. A 3-fold site of O is empty, 2.30 Å from the Ti."}}, {"method": "HSE06", "charge": 1, "stable_for_fermi_levels_eV": [3.08, 4.17], "net_spin_μB": 1, "structure": "One Ti lies on a 7-fold site of Hf, with 6 O at 1.95 to 2.27 Å. A 3-fold site of O is empty, 2.28 Å from the Ti. Its largest moments, in μB, are 0.86 on Ti.", "energy_eV": {"HSE06": 13790.465}, "of_which_Kumagai_Oba_correction_eV": -0.105, "nearest_atoms": ["Ti -0.95 0.60 -0.16", "O 0.39 1.86 -0.83", "O -2.36 1.61 0.87", "O -1.43 -0.93 -1.48", "O -0.01 1.07 1.65", "O -1.96 1.56 -1.77", "O 2.90 -1.04 0.96", "Hf 2.23 -2.28 -0.64", "O -1.85 -1.06 1.08", "Hf 1.68 0.15 2.18", "O 1.32 -1.33 -2.26", "O 0.39 -3.09 -0.73", "O 0.53 -1.44 2.73", "O 2.74 1.59 0.88"], "next_state_found": {"method": "HSE06", "higher_by_eV": {"HSE06": 0.15}, "net_spin_μB": 1, "structure": "One Ti lies on a 7-fold site of Hf, with 6 O at 1.94 to 2.20 Å. A 3-fold site of O is empty, 2.28 Å from the Ti. Its largest moments, in μB, are 0.90 on Ti."}}, {"method": "HSE06", "charge": 0, "stable_for_fermi_levels_eV": [4.17, 4.48], "net_spin_μB": 2, "structure": "One Ti lies on a 7-fold site of Hf, with 6 O at 2.03 to 2.26 Å. A 3-fold site of O is empty, 2.10 Å from the Ti. Its largest moments, in μB, are 1.25 on Ti, 0.17 on Hf and 0.15 on Hf.", "energy_eV": {"HSE06": 13794.63}, "of_which_Kumagai_Oba_correction_eV": 0, "nearest_atoms": ["Ti -0.88 0.56 -0.12", "O 0.35 1.97 -0.90", "O -0.11 1.11 1.68", "O -2.44 1.65 0.87", "O -1.49 -0.93 -1.56", "Hf 2.12 -2.16 -0.63", "Hf 1.61 0.15 2.08", "O -1.94 -1.04 1.06", "O -2.00 1.59 -1.79", "O 3.00 -1.03 0.99", "O 1.28 -1.34 -2.37", "O 0.47 -1.42 2.69", "O 0.32 -3.08 -0.80", "O 2.68 1.63 0.83"], "next_state_found": {"method": "HSE06", "higher_by_eV": {"HSE06": 0.14}, "net_spin_μB": 2, "structure": "One Ti lies on a 7-fold site of Hf, with 6 O at 1.99 to 2.32 Å. A 3-fold site of O is empty, 2.14 Å from the Ti. Its largest moments, in μB, are 1.17 on Ti, 0.24 on Hf and 0.16 on Hf."}}, {"method": "HSE06", "charge": -1, "stable_for_fermi_levels_eV": [4.48, 5.2], "net_spin_μB": 1, "structure": "One Ti lies on a 7-fold site of Hf, with 6 O at 2.03 to 2.41 Å. A 3-fold site of O is empty, 1.93 Å from the Ti. Its largest moments, in μB, are 1.03 on Ti.", "energy_eV": {"HSE06": 13799.109}, "of_which_Kumagai_Oba_correction_eV": 0.281, "nearest_atoms": ["Ti -0.55 -0.72 0.34", "Hf 2.25 1.78 -0.07", "O 1.14 -1.81 0.60", "O 0.16 -0.08 2.16", "Hf -0.18 1.34 -2.22", "O -1.70 0.24 -1.25", "O -1.28 -2.27 -1.07", "O -2.23 0.33 1.37", "O -1.74 -2.39 1.59", "O 1.52 2.42 -1.93", "O 1.09 3.27 0.66", "O 0.99 -0.14 -2.96", "O 2.94 0.33 1.33", "O -1.27 2.92 -1.04"], "next_state_found": {"method": "HSE06", "higher_by_eV": {"HSE06": 0.09}, "net_spin_μB": 1, "structure": "One Ti lies on a 7-fold site of Hf, with 6 O at 1.99 to 2.29 Å. A 4-fold site of O is empty, 2.26 Å from the Ti. Its largest moments, in μB, are 0.92 on Ti."}}, {"method": "HSE06", "charge": -2, "stable_for_fermi_levels_eV": [5.2, 5.69], "net_spin_μB": 2, "structure": "One Ti lies on a 7-fold site of Hf, with 6 O at 2.12 to 2.29 Å. A 4-fold site of O is empty, 2.01 Å from the Ti. Its largest moments, in μB, are 1.60 on Ti.", "energy_eV": {"HSE06": 13804.311}, "of_which_Kumagai_Oba_correction_eV": 0.75, "nearest_atoms": ["Ti 0.28 -0.69 0.67", "Hf -1.81 1.75 0.30", "O 2.11 0.33 1.02", "O 1.55 -2.31 -0.01", "Hf -1.41 -0.36 -2.26", "Hf 0.78 2.22 -1.86", "O -0.76 0.83 1.94", "O 1.09 -1.45 2.64", "O -0.84 -1.87 -0.93", "O -1.31 -1.92 1.77", "O -2.61 1.13 -1.58", "O 0.14 0.75 -3.25", "O -0.77 3.35 -0.90", "O 1.54 2.90 0.01"], "next_state_found": {"method": "HSE06", "higher_by_eV": {"HSE06": 0.04}, "net_spin_μB": 2, "structure": "One Ti lies on a 7-fold site of Hf, with 6 O at 2.12 to 2.48 Å. A 3-fold site of O is empty, 1.87 Å from the Ti. Its largest moments, in μB, are 1.66 on Ti."}}, {"method": "HSE06", "charge": -3, "stable_for_fermi_levels_eV": null, "net_spin_μB": 3, "structure": "One Ti lies on a 7-fold site of Hf, with 6 O at 2.09 to 2.48 Å. A 4-fold site of O is empty, 2.02 Å from the Ti. Its largest moments, in μB, are 1.62 on Ti, 0.26 on Hf, 0.22 on Hf and 0.18 on Hf.", "energy_eV": {"HSE06": 13810.089}, "of_which_Kumagai_Oba_correction_eV": 1.367}, {"method": "HSE06", "charge": -4, "stable_for_fermi_levels_eV": null, "net_spin_μB": 0, "structure": "One Ti lies 0.64 Å from a 7-fold site of Hf, with 4 O at 2.03 to 2.22 Å and 2 Hf at 2.65 to 2.73 Å. A 3-fold site of O is empty, 1.51 Å from the Ti.", "energy_eV": {"HSE06": 13816.62}, "of_which_Kumagai_Oba_correction_eV": 2.128}], "search": {"charges_tried": [-4, -3, -2, -1, 0, 1, 2, 3], "r2SCAN_relaxations_in_the_small_cell": 460, "r2SCAN_relaxations_in_the_main_cell": 46, "HSE06_relaxations": 32}, "host_crystal": {"lattice": "relaxed in r²SCAN", "primitive_cell_Å": ["5.1140 0.0000 -0.0063", "0.0000 5.1815 0.0000", "-0.8642 0.0000 5.2243"], "atoms_Å": ["Hf 0.8923 0.2168 1.5230", "Hf 3.3574 4.9648 3.6950", "Hf 3.7896 2.8075 1.0828", "Hf 0.4602 2.3740 4.1351", "O -0.1845 3.8465 2.7241", "O 4.4343 1.3350 2.4938", "O 4.0022 1.2557 5.1060", "O 0.2476 3.9258 0.1120", "O 1.6318 0.8613 3.4243", "O 2.6180 4.3202 1.7937", "O 2.1859 3.4521 4.4058", "O 2.0639 1.7294 0.8121"], "static_permittivity_in_r2SCAN_xx_yy_zz": [19.8, 18.3, 15.0], "supercells": {"small": {"atoms": 96, "nearest_image_Å": 10.6}, "main": {"atoms": 144, "nearest_image_Å": 12.4, "matrix": [[-1, 2, -1], [1, 2, 1], [2, -1, -1]], "k_point": [0.23, -0.23, -0.208]}, "large": {"atoms": 288, "nearest_image_Å": 15.9}}}, "notes_on_the_results": {"notes_with_values_in_HSE06_unless_they_name_another_method": ["v_O(-2) has another spin within 0.1 eV, so its spin is undecided.", "In HSE06 the host traps a hole by itself, 0.10 eV from the band's edge, so a further one that a defect holds no more than 0.05 eV deeper isn't counted."]}, "run_times": ["search of many r²SCAN relaxations, four at a time, in the small cell, 12 runs (95 to 96 atoms): 1,681 to 7,796 s each on 16 vCPUs (AMD EPYC).", "r²SCAN relaxation, in the main cell, 55 runs: 79 to 1,209 s each on 8 vCPUs (AMD EPYC, Intel Xeon).", "HSE06 band edges, in the primitive cell (12 atoms): 17 s on 32 vCPUs (AMD EPYC).", "r²SCAN band edges, in the primitive cell, 2 runs (12 atoms): 8 to 42 s each on 32 vCPUs (AMD EPYC).", "HSE06 relaxation, in the main cell, 33 runs: 7 to 36 s each on one H100.", "r²SCAN relaxation, in the large cell: 94 s on 32 vCPUs (AMD EPYC).", "r²SCAN relaxation, in the large cell, 6 runs: 7 to 14 s each on one H100.", "PBE0 relaxation, in the main cell, 7 runs: 7 to 26 s each on one H100.", "PBE0 band edges, in the primitive cell (12 atoms): 15 s on 32 vCPUs (AMD EPYC)."]}